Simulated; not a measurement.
{"formula": "Ga2O3", "space_group": "C2/m", "property": "a dopant's or impurity's charge states, levels and formation energy", "of": {"defect": "Si on O's site", "site": ["O", "4i", 0.4963, 0, 0.7562]}, "series": ["Guests on O's site in Ga2O3 (C2/m)", "Si on O's site in different crystals"], "results": {"r²SCAN": {"method": {"name": "r²SCAN supercell at one k-point, searched from several starting structures in PBEsol, corrected for its size, and set against HSE06's band edges, with the energies of the states that are stable or nearly so from a larger supercell of 160 atoms", "program": "VASP 6.6.1 for the supercells and the alignment of the band edges, and our DFT code for the host's permittivities, gap in HSE06 and competing phases, with our own scripts for the search, the relaxations and the size correction", "known_error": "As it's run here, against 16 measured levels of s and p elements on a site (12 in Si or Ge), this method was 0.09 eV off on average, or 7% of the gap (34% at worst), where guessing mid-gap is 31% off. That passed our mark. It gave no value for 2 more. The tests of the method as it's run here weren't blind: the calculation, and our rules for which values count, were refined after results on those cases had been seen, though nothing was fitted to them. Formation energies were checked only for 8 interstitial 3d metals in Si, and were 0.43 eV (16%) from measured ones on average, and mostly too low.", "formation_energies": "They are VASP's, all lowered by 0.16 eV, which is our DFT code's difference from it on single points at a charge of +4, each with its own elements. That is because VASP's PAW files here are lighter. At a charge of +6 the shifted energy still lies about 0.17 eV above our DFT code's."}, "values": {"host_band_gap_in_HSE06_eV": 4.2, "stable_charges": [6, 4, 2, 0], "transition_levels": [{"charges": "+6/+4", "above_valence_band_eV": 2.1, "below_conduction_band_eV": 2.1}, {"charges": "+4/+2", "above_valence_band_eV": 3.16, "below_conduction_band_eV": 1.04}, {"charges": "+2/0", "above_valence_band_eV": 3.3, "below_conduction_band_eV": 0.9}], "formation_energy_with_fermi_level_at_valence_band_top_eV": {"+6": -10.88, "+4": -6.68, "+3": -2.9, "+2": -0.37, "+1": 3.46, "0": 6.23}, "formation_energy_with_fermi_level_in_mid_gap_eV": 1.71, "growth_for_these_energies": {"favours_the_defect": "most", "chemical_potentials_from_elements_at_0_K_eV": {"O": -3.37}, "in_equilibrium_with": ["solid GaO from our own calculations", "solid SiO₂ from the Materials Project"]}}, "bader_charges": {"method": "Bader's partition of r²SCAN's density in our DFT code, on VASP's structures and spins, in units of e. They are usually much smaller than formal charges.", "by_the_cell's_charge": {"+6": {"guest": 3.33, "atom_that_it_replaces": -1.33, "nearest_neighbours": [{"element": "O", "count": 6, "mean_charge": -1.42, "in_the_perfect_crystal": -1.33}]}, "+4": {"guest": 3.28, "atom_that_it_replaces": -1.33, "nearest_neighbours": [{"element": "O", "count": 5, "mean_charge": -1.47, "in_the_perfect_crystal": -1.33}]}, "+2": {"guest": 1.93, "atom_that_it_replaces": -1.33, "nearest_neighbours": [{"element": "O", "count": 3, "mean_charge": -1.48, "in_the_perfect_crystal": -1.33}]}, "0": {"guest": 0.64, "atom_that_it_replaces": -1.33, "nearest_neighbours": [{"element": "O", "count": 1, "mean_charge": -1.48, "in_the_perfect_crystal": -1.33}]}}}, "second_code": {"method": "Our DFT code repeated the stable states in r²SCAN as single points on VASP's structures and spins, with its own PAW files and its own energies of the elements. It then searched each for a lower electronic state, with the spin free and the atoms held. The structures, the band edges, any change in a larger supercell and any hydrogen-like estimate are taken from the first calculation, so those aren't checked.", "levels_above_valence_band": {"(+6/+4)": {"VASP_eV": 2.1, "dft_eV": 2.18, "difference_as_percent_of_the_gap": 2.1}, "(+4/+2)": {"VASP_eV": 3.16, "dft_eV": 3.15, "difference_as_percent_of_the_gap": -0.1}, "(+2/0)": {"VASP_eV": 3.3, "dft_eV": 3.31, "difference_as_percent_of_the_gap": 0.3}}, "formation_energy_from_the_elements_in_mid_gap": {"VASP_eV": 2.9, "dft_eV": 2.74, "difference_as_percent": -5.5}, "search_by_charge": {"+6": "It found no state more than 0.05 eV lower.", "+4": "It found no state more than 0.05 eV lower.", "+2": "It found no state more than 0.05 eV lower.", "0": "It found no state more than 0.05 eV lower."}}}, "HSE06": {"method": {"name": "HSE06 supercell at one k-point, with the atoms relaxed from where r²SCAN left them after a search in PBEsol, and corrected for its size, with r²SCAN's changes of energy in a larger supercell of 160 atoms", "program": "Our DFT code, after the semilocal runs in VASP 6.6.1, with our own scripts for the search, the relaxations and the size correction", "known_error": "As it's run here, against 18 measured levels of s and p elements on a site (13 in Si or Ge), this method was 0.08 eV off on average, or 9% of the gap (36% at worst), and mostly too high, where guessing mid-gap is 32% off. That passed our mark. The tests of the method as it's run here weren't blind: the calculation, and our rules for which values count, were refined after results on those cases had been seen, though nothing was fitted to them."}, "values": {"host_band_gap_eV": 4.21, "stable_charges": [6, 4, 2, 0], "transition_levels": [{"charges": "+6/+4", "above_valence_band_eV": 2.27, "below_conduction_band_eV": 1.94}, {"charges": "+4/+2", "above_valence_band_eV": 3.22, "below_conduction_band_eV": 0.99}, {"charges": "+2/0", "above_valence_band_eV": 3.34, "below_conduction_band_eV": 0.86}]}}, "DD-RSH-CAM": {"method": {"name": "DD-RSH-CAM supercell at one k-point, with the atoms relaxed from where r²SCAN left them after a search in PBEsol, and corrected for its size, with r²SCAN's changes of energy in a larger supercell of 160 atoms", "program": "Our DFT code, after the semilocal runs in VASP 6.6.1, with our own scripts for the search, the relaxations and the size correction", "known_error": "As it's run here, against 16 measured levels of s and p elements on a site (13 in Si or Ge), this method was 0.10 eV off on average, or 10% of the gap (42% at worst), and mostly too high, where guessing mid-gap is 31% off. That passed our mark. It gave no value for 2 more. The tests of the method as it's run here weren't blind: the calculation, and our rules for which values count, were refined after results on those cases had been seen, though nothing was fitted to them."}, "values": {"host_band_gap_eV": 5.72, "stable_charges": [6, 4, 2, 0], "transition_levels": [{"charges": "+6/+4", "above_valence_band_eV": 3.49, "below_conduction_band_eV": 2.24}, {"charges": "+4/+2", "above_valence_band_eV": 4.28, "below_conduction_band_eV": 1.44}, {"charges": "+2/0", "above_valence_band_eV": 4.45, "below_conduction_band_eV": 1.28}]}}}, "formation_energy_from_the_elements_in_mid_gap": {"about": "The guest comes from its element at 0 K, and any atom that it replaces returns to its own, so no compound limits their chemical potentials. The Fermi level is in the middle of HSE06's gap, and each method has its own lowest charge there. The elements have r²SCAN's structures and magnetic orders in each method, but for weak moments and moves worth under 0.05 eV, and any change that r²SCAN found in a larger supercell is added in each. Unless it's noted otherwise, the r²SCAN and rev-vdW-DF2 values are VASP's, shifted by our DFT code's difference from it on single points in r²SCAN. The HSE06 value comes from the same code and supercells as its levels, with no dispersion forces. The rev-vdW-DF2 value comes from single points in VASP on r²SCAN's structures and spins, at each charge within 0.5 eV of the lowest in r²SCAN. HSE06's and rev-vdW-DF2's formation energies haven't been checked against measurements. The charge in mid-gap is +4 in r²SCAN, +6 in HSE06, +4 in rev-vdW-DF2.", "r²SCAN": {"program": "VASP, shifted towards our DFT code", "charge": 4, "energy_eV": 2.74}, "HSE06": {"program": "our DFT code", "charge": 6, "energy_eV": 2.09, "by_charge_with_fermi_level_at_valence_band_top_eV": {"+6": -10.52, "+4": -5.99, "+2": 0.45, "0": 7.14}}, "rev-vdW-DF2": {"program": "VASP, shifted towards our DFT code", "charge": 4, "energy_eV": 2.44}, "agreement": {"on_the_sign": "they agree", "spread_eV": 0.65, "spread_as_percent_of_the_mean_size": 27}}, "explaining_quantities": {"about": "These are for the first supercell, and the charges that came out stable, except those whose energy is only an estimate. Each functional relaxes from the last one's structure, and stops once it's predicted to gain under 8 meV more (16 in r²SCAN, after its first step), so distances may be a few hundredths of an Å off its own minimum, or still the last one's. One k-point can split bonds that should be equal, by as much as 6% for a soft centre in a narrow gap, and so a splitting of that size doesn't show a real distortion. A guest's move off its site may be false too. Orbitals are Kohn–Sham ones at the supercell's one k-point, which misses the band edges, and count from that functional's own valence-band top with no correction for the cell's charge, so they aren't transition levels. The nearest atoms needn't all be bonded.", "host_band_edges_on_r²SCAN's_structure_with_the_mean_potentials_aligned": {"r²SCAN": {"valence_band_top_eV": 0.0, "conduction_band_bottom_eV": 3.0}, "HSE06": {"valence_band_top_eV": -0.86, "conduction_band_bottom_eV": 3.34}}, "host_static_permittivity_in_r²SCAN_principal_values": [10.1, 10.5, 12.4], "r²SCAN": {"moments_and_shares": "within VASP's atomic spheres", "nearest_atoms_of_the_replaced_atom_Å": {"Ga": [1.84, 1.84, 1.94]}, "by_charge": {"+6": {"nearest_atoms_Å": {"O": [1.76, 1.76, 1.78, 1.83, 2.01]}, "guest_off_its_site_Å": 2.16, "largest_move_of_a_host_atom_Å": 2.81, "the_cell's_moment_μB": 0, "highest_filled_orbital": {"eV": -0.04, "percent_on_the_guest": 0}, "lowest_empty_orbital": {"eV": 3.47, "percent_on_the_guest": 1}}, "+4": {"nearest_atoms_Å": {"O": [1.81, 1.84]}, "guest_off_its_site_Å": 2.42, "largest_move_of_a_host_atom_Å": 1.54, "the_cell's_moment_μB": 0, "highest_filled_orbital": {"eV": 0.53, "percent_on_the_guest": 0}, "lowest_empty_orbital": {"eV": 3.67, "percent_on_the_guest": 1}}, "+2": {"nearest_atoms_Å": {"O": [1.72, 1.79]}, "guest_off_its_site_Å": 1.58, "largest_move_of_a_host_atom_Å": 1.04, "the_cell's_moment_μB": 0, "highest_filled_orbital": {"eV": 1.78, "percent_on_the_guest": 11}, "lowest_empty_orbital": {"eV": 3.94, "percent_on_the_guest": 2}}, "0": {"nearest_atoms_Å": {"O": [1.8], "Ga": [2.21, 2.22, 2.24]}, "guest_off_its_site_Å": 0.64, "largest_move_of_a_host_atom_Å": 0.46, "the_cell's_moment_μB": 0, "highest_filled_orbital": {"eV": 1.81, "percent_on_the_guest": 22}, "lowest_empty_orbital": {"eV": 4.01, "percent_on_the_guest": 1}}}}, "HSE06": {"moments_and_shares": "Hirshfeld's and Voronoi's, in our DFT code", "nearest_atoms_of_the_replaced_atom_Å": {"Ga": [1.84, 1.84, 1.94]}, "by_charge": {"+6": {"nearest_atoms_Å": {"O": [1.8, 1.83, 2.01]}, "guest_off_its_site_Å": 2.13, "largest_move_of_a_host_atom_Å": 2.77, "the_cell's_moment_μB": 0, "highest_filled_orbital": {"eV": -0.04, "percent_on_the_guest": 0}, "lowest_empty_orbital": {"eV": 4.73, "percent_on_the_guest": 0}}, "+4": {"nearest_atoms_Å": {"O": [1.79, 1.84]}, "guest_off_its_site_Å": 2.46, "largest_move_of_a_host_atom_Å": 1.56, "the_cell's_moment_μB": 0, "highest_filled_orbital": {"eV": 0.98, "percent_on_the_guest": 1}, "lowest_empty_orbital": {"eV": 4.9, "percent_on_the_guest": 1}}, "+2": {"nearest_atoms_Å": {"O": [1.7, 1.72]}, "guest_off_its_site_Å": 1.68, "largest_move_of_a_host_atom_Å": 0.95, "the_cell's_moment_μB": 0, "highest_filled_orbital": {"eV": 2.2, "percent_on_the_guest": 16}, "lowest_empty_orbital": {"eV": 5.18, "percent_on_the_guest": 3}}, "0": {"nearest_atoms_Å": {"O": [1.79], "Ga": [2.23, 2.23, 2.23]}, "guest_off_its_site_Å": 0.67, "largest_move_of_a_host_atom_Å": 0.46, "the_cell's_moment_μB": 0, "highest_filled_orbital": {"eV": 2.27, "percent_on_the_guest": 33}, "lowest_empty_orbital": {"eV": 5.23, "percent_on_the_guest": 2}}}}, "DD-RSH-CAM": {"moments_and_shares": "Hirshfeld's and Voronoi's, in our DFT code", "nearest_atoms_of_the_replaced_atom_Å": {"Ga": [1.83, 1.83, 1.94]}, "by_charge": {"+6": {"nearest_atoms_Å": {"O": [1.78, 1.83, 2.05]}, "guest_off_its_site_Å": 2.14, "largest_move_of_a_host_atom_Å": 2.71, "the_cell's_moment_μB": 0, "highest_filled_orbital": {"eV": -0.04, "percent_on_the_guest": 0}, "lowest_empty_orbital": {"eV": 6.28, "percent_on_the_guest": 1}}, "+4": {"nearest_atoms_Å": {"O": [1.72, 1.76, 1.84]}, "guest_off_its_site_Å": 2.48, "largest_move_of_a_host_atom_Å": 1.57, "the_cell's_moment_μB": 0, "highest_filled_orbital": {"eV": 1.56, "percent_on_the_guest": 1}, "lowest_empty_orbital": {"eV": 6.48, "percent_on_the_guest": 1}}, "+2": {"nearest_atoms_Å": {"O": [1.68, 1.69, 1.72]}, "guest_off_its_site_Å": 1.78, "largest_move_of_a_host_atom_Å": 0.93, "the_cell's_moment_μB": 0, "highest_filled_orbital": {"eV": 2.79, "percent_on_the_guest": 15}, "lowest_empty_orbital": {"eV": 6.77, "percent_on_the_guest": 2}}, "0": {"nearest_atoms_Å": {"O": [1.77], "Ga": [2.22, 2.24]}, "guest_off_its_site_Å": 0.66, "largest_move_of_a_host_atom_Å": 0.47, "the_cell's_moment_μB": 0, "highest_filled_orbital": {"eV": 2.78, "percent_on_the_guest": 35}, "lowest_empty_orbital": {"eV": 6.78, "percent_on_the_guest": 2}}}}}, "structure": {"host": {"relaxed_in": "r²SCAN", "relaxed_by": "our DFT code", "cell": {"a": 12.256, "b": 3.04, "c": 5.809, "beta": 103.81}, "sites": [["Ga", "4i", 0.0905, 0, 0.2948], ["Ga", "4i", 0.3413, 0, 0.1856], ["O", "4i", 0.1642, 0, 0.6091], ["O", "4i", 0.1733, 0, 0.0635], ["O", "4i", 0.4963, 0, 0.7562]], "starting_structure": "a measured one from the Crystallography Open Database"}, "defect_in_r²SCAN": {"supercell_vectors_Å": [[7.517, 1.52, -5.638], [-6.128, 7.599, -0.002], [4.74, 7.599, 5.643]], "the_16_nearest_atoms_from_the_guest_by_charge_Å": {"+6": [["O", 1.66, 0.04, 0.55], ["O", -0.39, -1.24, 1.18], ["O", -1.62, 0.15, -0.66], ["O", 0.32, -1.19, -1.29], ["O", -0.3, 1.41, 1.13], ["O", 0.59, 1.44, -1.27], ["Ga", 2.35, 0.74, -1.02], ["Ga", 1.49, -1.57, 1.84], ["Ga", -2.77, 0.1, 0.73], ["Ga", 1.34, 1.48, 2.06], ["Ga", -1.49, -1.48, -1.99], ["Ga", -1.64, 1.64, -1.96], ["Ga", 1.35, -2.77, -1.21], ["Ga", -1.33, -2.89, 1.0], ["O", 1.3, -0.04, 3.17], ["Ga", -1.35, 3.0, 1.06]], "+4": [["O", -0.18, -1.27, 1.07], ["O", -1.66, 0.14, -0.47], ["O", -0.16, 1.51, 0.84], ["O", 1.79, 0.21, 0.02], ["O", 0.34, -1.04, -1.48], ["Ga", 0.2, 0.71, -2.56], ["Ga", -2.16, -1.41, 0.84], ["Ga", -2.14, 1.69, 0.81], ["Ga", 2.34, 0.22, 1.83], ["Ga", 2.37, -1.37, -1.36], ["O", -2.53, 0.14, 1.97], ["Ga", 0.83, -2.83, 1.34], ["Ga", -0.6, -2.7, -1.94], ["O", 1.21, 0.16, 3.16], ["Ga", 2.58, 1.77, -1.32], ["Ga", 0.78, 3.09, 1.29]], "+2": [["O", 0.62, 1.47, 0.65], ["O", 0.66, -1.5, 0.6], ["O", -1.28, -0.04, 1.26], ["Ga", 1.59, -0.02, -1.65], ["Ga", -0.57, -1.68, 2.0], ["Ga", -0.71, 1.64, 2.02], ["Ga", -2.06, 1.24, -1.53], ["Ga", -2.06, -1.31, -1.51], ["O", 2.94, -0.05, -0.25], ["O", 1.43, -1.75, -2.27], ["O", 1.47, 1.71, -2.3], ["O", 2.28, -0.04, 2.32], ["O", -1.01, 2.83, -1.26], ["Ga", 0.89, 3.01, -0.96], ["Ga", 2.67, 1.5, 1.24], ["O", -1.03, -2.9, -1.23]], "0": [["O", -0.45, -0.01, 1.75], ["Ga", -1.15, -1.65, -0.93], ["Ga", -1.15, 1.65, -0.93], ["Ga", 2.16, 0.01, -0.59], ["O", 1.71, 1.74, 1.17], ["O", 1.71, -1.76, 1.19], ["Ga", 0.4, 1.61, 2.43], ["Ga", 0.4, -1.62, 2.44], ["O", -2.54, 1.55, 0.4], ["O", -2.55, -1.59, 0.41], ["Ga", -2.71, -0.01, 1.71], ["O", -0.09, -3.17, -0.67], ["O", -0.08, 3.17, -0.74], ["O", 2.38, -1.65, -1.54], ["O", 2.38, 1.66, -1.56], ["O", 0.65, -0.01, -3.32]]}}}, "notes": {"on all the methods": ["Charges from +6 to −2 were calculated, in a supercell of 80 atoms whose images lie 9.5 Å apart. There, at one mean-value k-point, away from Γ, VASP relaxed 262 defect structures with PBEsol, and then, with r²SCAN, the best at each charge that the defect held. A relaxation stops, often at its first step in the second functional, once it is predicted to gain under 4 meV more in the first or 8 meV in the second (16 after its first step), and that gain is counted. One that runs out of steps may have up to 50 meV left. The size correction (after Kumagai and Oba) uses a static permittivity of 10.1 to 12.5 by axis. Of the structures in PBEsol, 60 began from random distortions on the reported site, at charges of +6, +4, +3, +2 and 0, and five of these came to no usable end. Where PBEsol left other forms near the best there, the lowest few were relaxed in r²SCAN too. Last, 14 in PBEsol began from the best structure of a nearby charge. That stage, with its finds carried to nearby charges, lowered the first supercell's own state by 0.58 eV at +5 and 1.44 eV at +4. Since the first supercell's size can decide between close structures, two more of them, at a charge of +6, were relaxed in r²SCAN in a larger one too. For the charge +6 such a structure lies 0.97 eV (23% of HSE06's gap) below the earlier choice there, and 0.03 eV below it in the first supercell. It takes that one's place in both cells. A structure that was replaced didn't go on to the hybrids, in which it could be the lower. Each of three sites of O had its own search through the charges. The numbers here are for the site O3, on which the defect costs least in r²SCAN, to within 0.05 eV, at a charge of 0.", "The levels on the other sites are only for information, and are from r²SCAN's energies in the first supercell, counted from HSE06's valence-band top. So a lower state on another site may have been missed.", "At a charge of +4 and +6 it has moved so far that it is really an interstitial beside a vacancy.", "Only the nearest neighbours are listed, so longer bonds may be left out.", "An element's sites are numbered in the order in which the structure lists them.", "Every value leaves out spin–orbit coupling, which in r²SCAN hardly changes the host's gap.", "The host was relaxed with its symmetry kept. On a coarser k-mesh that both codes took, VASP's gap with the supercell's PAW files differs from our DFT code's in HSE06 by −0.022 eV (−0.5%), and in DD-RSH-CAM by −0.020 eV (−0.4%).", "DD-RSH-CAM's share of exact exchange comes from the electronic permittivity in r²SCAN, and wasn't made self-consistent. Fitted to the screening in the random-phase approximation on r²SCAN's bands, its inverse range is 1.48 Å⁻¹.", "The search can still miss a lower structure. In 91 settled defects of a random sample, twelve further random starting structures at each charge that they held lowered the least energy at some Fermi level by over 0.1 eV in 11, in r²SCAN's first supercell. The median of those falls was 0.4 eV (17% of the gap), and the largest 1.9 eV. Counting unstable charges too, 27 of 424 states fell by over 0.1 eV. This record's values include no such further random structures.", "To scale any error here, 0.1 eV is 2.4% of this crystal's gap in HSE06. The tests and other runs of ours that the methods' notes cite mostly used earlier builds of the programs."], "on r²SCAN": ["Aligned by the mean electrostatic potential, HSE06's valence-band top lies 0.86 eV below r²SCAN's, and its conduction-band bottom 0.34 eV above r²SCAN's, whose gap is 3.00 eV with the supercell's settings. Unless it is said below, a deep level stays put while those edges move, so its depth changes by that edge's shift.", "With r²SCAN, VASP also relaxed the states that are stable or nearly so in a larger supercell, of 160 atoms whose images lie 12.2 Å apart, and corrected them likewise. That changed their energies by −0.50 eV at +6, +0.40 eV at +5, +0.47 eV at +4, 0.00 eV at +3, +0.05 eV at +2, +0.04 eV at +1 and −0.02 eV at 0. The results include those changes, while the structures are the first cell's. Any other charge takes the change of the nearest one that was repeated, or of that one's earlier structure where the larger cell chose another. Counting from the valence-band top, and with the structures that the larger cell chose, the first cell alone gave (+6/+4) at 1.61 eV; (+4/0) unsettled at 3.35 eV. A still larger cell might move (+6/+4), (+4/+2) and the formation energy by up to as much again, either way.", "The level (+6/+4) takes more than one electron at once (negative U), and there the charge +5 lies 1.61 eV higher. The level (+4/+2) takes more than one electron at once (negative U), and there the charge +3 lies 0.63 eV higher. The level (+2/0) takes more than one electron at once (negative U), and there the charge +1 lies 0.53 eV higher.", "At a charge of 0, it has 1 O at 1.80 Å, where O had 3 Ga at 1.84 to 1.94 Å (of which 3 Ga are now 2.22 Å away), and lies 0.6 Å off the site. At a charge of +2, it has 3 O at 1.72 to 1.79 Å, where O had 3 Ga at 1.84 to 1.94 Å (of which 3 Ga are now 2.29 to 2.87 Å away), and lies 1.6 Å off the site, and one Ga atom has moved 1.0 Å away from the defect's site.", "At a charge of +6 at least one starting structure didn't settle, or moved atoms too far out for this cell, and is left out. At a charge of +6 the correction for the cell's size is 5.7 eV. It takes the charge as a point, and hasn't been tested here at so high a charge, so what rests on that state is less sure than usual.", "With the Fermi level at the valence-band top, the formation energy is −7.17 eV at a charge of +5. By these runs that charge is never stable.", "O₂ is taken as no richer than at 1000 K and 1 bar, and all else is at 0 K. With the Fermi level less than 1.81 eV above the valence-band top its energy is below zero, so it would form until it had pushed the Fermi level back.", "The size correction reaches 5.7 eV in the first supercell, so the energy at a charge of +6, +4 and +3 is less sure. HSE06 often makes so wide a gap too narrow, by a few tenths of an eV or, in the widest, by over 2 eV, so levels may lie further from one edge or both than is given, and one just inside the true gap may be missed. The edges' error also passes into the formation energies of charged states, and of those with a shallow or localised carrier.", "The chemical potentials rest on energies at 0 K in r²SCAN, by our DFT code, of the elements, the host and any competing phases, each relaxed within its symmetry and searched for lower magnetic states in small cells. Those phases were picked from lists of known and predicted crystals by earlier calculations and learned potentials' estimates, so one may have been missed. Unmeasured cells that seem to be only the host with a little of the guest weren't counted.", "The potentials depend on a compound of which our lists have no measured structure. If it isn't really so stable, the defect would usually cost less.", "Between the charges +6 and +4 this Si's Bader charge changes by only 0.05 e, so the carriers that make that difference probably lie mostly on the host's atoms."], "on HSE06": ["Our DFT code then relaxed the perfect cell and seven of the defect's structures in HSE06, on the same lattice. The perfect cell's atoms moved by up to 0.02 Å, which gained 0.03 eV, and the defect's structures were given the same moves beforehand. The valence-band top and the gap of 4.21 eV are HSE06's by our DFT code for the crystal's own cell, whose atoms were relaxed likewise, but on a k-mesh and with its symmetry kept. That widened the gap by 0.01 eV.", "At each structure's end our DFT code searched for a lower electronic state, with the net spin free. The atoms were held in that search, so it can miss a state that is lower only once they have moved. For the states that count it found none more than 0.03 eV lower.", "With r²SCAN, VASP also relaxed the states that are stable or nearly so in a larger supercell, of 160 atoms whose images lie 12.2 Å apart, and corrected them likewise. That changed their energies by −0.50 eV at +6, +0.40 eV at +5, +0.47 eV at +4, 0.00 eV at +3, +0.05 eV at +2, +0.04 eV at +1 and −0.02 eV at 0. HSE06 wasn't run in that cell, and its energies at those charges are given the same changes. A still larger cell might move a level by up to as much again, either way. Any other charge takes the change of the nearest one that was repeated, or of that one's earlier structure where the larger cell chose another.", "As the Fermi level rises through the gap, the defect's charge goes from +6 to +4, then +2, then 0. (+6/+4) lies 2.27 eV above the valence-band top and 1.94 eV below the conduction-band bottom. It takes more than one electron at once (negative U), and there the charge +5 lies 1.76 eV higher. (+4/+2) lies 3.22 eV above the valence-band top and 0.99 eV below the conduction-band bottom. It takes more than one electron at once (negative U), and there the charge +3 lies 0.72 eV higher. (+2/0) lies 3.34 eV above the valence-band top and 0.86 eV below the conduction-band bottom. It takes more than one electron at once (negative U), and there the charge +1 lies 0.66 eV higher. No negative state was found to be stable in the gap.", "Counting from the valence-band top, the study from r²SCAN's energies, in HSE06's gap of 4.20 eV on r²SCAN's structure, has (+6/+4) at 2.10 eV; (+4/+2) at 3.16 eV; (+2/0) at 3.30 eV.", "At a charge of 0, it has 1 O at 1.79 Å, where O had 3 Ga at 1.83 to 1.94 Å (of which 3 Ga are now 2.23 Å away), and lies 0.7 Å off the site.", "The defect's own relaxation in HSE06 gained 0.11 eV at +6, 0.08 eV at +5, 0.09 eV at +4, 0.06 eV at +3, 0.09 eV at +2, 0.04 eV at +1 and 0.04 eV at 0.", "At a charge of +6 at least one starting structure didn't settle, or moved atoms too far out for this cell, and is left out. At a charge of +6 the correction for the cell's size is 4.8 eV. It takes the charge as a point, and hasn't been tested here at so high a charge, so what rests on that state is less sure than usual.", "HSE06 often makes so wide a gap too narrow, by a few tenths of an eV or, in the widest, by over 2 eV, so levels may lie further from one edge or both than is given, and one just inside the true gap may be missed."], "on DD-RSH-CAM": ["Our DFT code then relaxed the perfect cell and seven of the defect's structures in DD-RSH-CAM, on the same lattice. The perfect cell's atoms moved by up to 0.06 Å, which gained 0.18 eV, and the defect's structures were given the same moves beforehand. The valence-band top and the gap of 5.72 eV are DD-RSH-CAM's by our DFT code for the crystal's own cell, whose atoms were relaxed likewise, but on a k-mesh and with its symmetry kept. That widened the gap by 0.04 eV. DD-RSH-CAM's share of exact exchange falls from 100% at short range to 26% at long range, which is the inverse of the crystal's electronic permittivity, and is half way between at 0.3 Å.", "At each structure's end our DFT code searched for a lower electronic state, with the net spin free. The atoms were held in that search, so it can miss a state that is lower only once they have moved. For the states that count it found none more than 0.03 eV lower.", "With r²SCAN, VASP also relaxed the states that are stable or nearly so in a larger supercell, of 160 atoms whose images lie 12.2 Å apart, and corrected them likewise. That changed their energies by −0.50 eV at +6, +0.40 eV at +5, +0.47 eV at +4, 0.00 eV at +3, +0.05 eV at +2, +0.04 eV at +1 and −0.02 eV at 0. DD-RSH-CAM wasn't run in that cell, and its energies at those charges are given the same changes. A still larger cell might move a level by up to as much again, either way. Any other charge takes the change of the nearest one that was repeated, or of that one's earlier structure where the larger cell chose another.", "As the Fermi level rises through the gap, the defect's charge goes from +6 to +4, then +2, then 0. (+6/+4) lies 3.49 eV above the valence-band top and 2.24 eV below the conduction-band bottom. It takes more than one electron at once (negative U), and there the charge +5 lies 1.77 eV higher. (+4/+2) lies 4.28 eV above the valence-band top and 1.44 eV below the conduction-band bottom. It takes more than one electron at once (negative U), and there the charge +3 lies 0.69 eV higher. (+2/0) lies 4.45 eV above the valence-band top and 1.28 eV below the conduction-band bottom. It takes more than one electron at once (negative U), and there the charge +1 lies 0.84 eV higher. No negative state was found to be stable in the gap.", "Counting from the valence-band top, the study from r²SCAN's energies, in HSE06's gap of 4.2 eV, has (+6/+4) at 2.10 eV; (+4/+2) at 3.16 eV; (+2/0) at 3.30 eV. That puts (+6/+4) 2.10 eV, (+4/+2) 1.04 eV and (+2/0) 0.90 eV below HSE06's conduction-band bottom.", "At a charge of 0, it has 1 O at 1.77 Å, where O had 3 Ga at 1.83 to 1.94 Å (of which 3 Ga are now 2.23 Å away), and lies 0.7 Å off the site. At a charge of +2, it has 3 O at 1.68 to 1.72 Å, where O had 3 Ga at 1.83 to 1.94 Å (of which 3 Ga are now 2.25 to 3.01 Å away), and lies 1.8 Å off the site, and one Ga atom has moved 0.9 Å away from the defect's site.", "The defect's own relaxation in DD-RSH-CAM gained 0.37 eV at +6, 0.31 eV at +5, 0.30 eV at +4, 0.21 eV at +3, 0.24 eV at +2, 0.10 eV at +1 and 0.09 eV at 0.", "At a charge of +6 at least one starting structure didn't settle, or moved atoms too far out for this cell, and is left out. At a charge of +6 the correction for the cell's size is 4.8 eV. It takes the charge as a point, and hasn't been tested here at so high a charge, so what rests on that state is less sure than usual.", "In our tests on oxides of Zn, Cd or main-group metals, DD-RSH-CAM's gap was usually wider than the measured one, in nine of them by 0.7 eV on average. So this gap may be too wide, and levels may lie nearer one edge or both than is given."]}, "run_times": ["HSE06 single point, with a search for lower states, in our DFT code (80 atoms): 228 s on 8 vCPUs (AMD EPYC).", "HSE06 relaxation, with a search for lower states, in our DFT code, 3 runs (80 atoms): 163 to 1,942 s each on 8 vCPUs (AMD EPYC, Intel Xeon).", "HSE06 band edges of the host in our DFT code (10 atoms): 18 s on 16 vCPUs (AMD EPYC).", "HSE06 relaxation of the host's own cell in our DFT code (10 atoms): 97 s on 8 vCPUs (Intel Xeon).", "HSE06 band edges of the host in our DFT code (10 atoms): 29 s on 8 vCPUs (AMD EPYC).", "HSE06 relaxation, with a search for lower states, in our DFT code, 5 runs (80 atoms): 15 to 33 s each on one H200.", "DD-RSH-CAM single point, with a search for lower states, in our DFT code (80 atoms): 378 s on 8 vCPUs (AMD EPYC).", "DD-RSH-CAM relaxation, with a search for lower states, in our DFT code, 3 runs (80 atoms): 300 to 2,999 s each on 8 vCPUs (AMD EPYC, Intel Xeon).", "DD-RSH-CAM band edges of the host in our DFT code (10 atoms): 24 s on 16 vCPUs (AMD EPYC).", "DD-RSH-CAM relaxation of the host's own cell in our DFT code (10 atoms): 240 s on 8 vCPUs (Intel Xeon).", "DD-RSH-CAM band edges of the host in our DFT code (10 atoms): 210 s on 8 vCPUs (Intel Xeon).", "DD-RSH-CAM relaxation, with a search for lower states, in our DFT code, 4 runs (80 atoms): 28 to 46 s each on one H200.", "DD-RSH-CAM relaxation, with a search for lower states, in our DFT code (80 atoms): 36 s on one H100.", "HSE06 single point of a reference in our DFT code, 2 runs (2 atoms): 10 to 11 s each on 8 vCPUs (AMD EPYC).", "r²SCAN single point, with a search for lower states, in our DFT code, 5 runs (80 atoms): 52 to 91 s each on 8 vCPUs (AMD EPYC, Intel Xeon).", "r²SCAN single point of a reference in our DFT code, 2 runs (2 atoms): 3 to 9 s each on 8 vCPUs (AMD EPYC)."]}